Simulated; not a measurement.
{"formula": "C12H12O4", "space_group": "C2/m", "property": "relaxed structure and formation energy", "method": {"name": "r²SCAN+rVV10", "program": "dft", "known_error": "On molecular and organic crystals with hydrogen in our tests, none with a Hubbard U, it put 14 formation energies 0.1 eV per atom below their measured enthalpies, and made volumes 5% too small, on average. Its competing phases and elements may have used any of our builds. Put on one zero, their energies agreed within 0.13 meV per atom in nine of ten, but about one magnetic run in fifty ended in another state."}, "notes": ["The hull is built from a list of measured and predicted phases of these elements, in the same method. Most of those were relaxed by a learned potential and then loosely by DFT, which in a few left the potential's cell as it was.", "The formation energy leaves out zero-point energy, which matters with so much hydrogen.", "The cohesive energy is relative to free atoms, and not to free molecules.", "An organic compound can lie far above the hull and still keep, since its bonds change only over high barriers.", "A label such as C1 counts that element's sites, in the structure's order.", "The formation energy is relative to graphite, H₂ molecules and O₂ molecules.", "Our list of phases has no other structure of this formula, so none was compared.", "In a crystal of molecules, the gap in r²SCAN+rVV10 was typically 35 to 45% narrower than by G₀W₀ in our tests."], "values": {"formation_energy_eV_per_atom": -0.111, "energy_above_hull_meV_per_atom": 392, "cohesive_energy_eV_per_atom": 4.82, "band_gap_eV": 4.75, "gap_is_direct": false, "least_direct_gap_eV": 4.84, "density_g_per_cm3": 1.52, "volume_Å3_per_atom": 8.59, "magnetic_order": "none", "dimensions_of_bonding": 0, "is_polar": false, "nearest_neighbours_Å": {"C–H": 1.09, "C–O": 1.22, "C–C": 1.47}, "neighbours": {"C1 and C5": "1 H at 1.09 Å and 3 C at 1.56 to 1.57 Å", "C2": "4 C (1 at 1.47, 1 at 1.56 and 2 at 1.57 Å)", "C3": "2 O at 1.22 and 1.34 Å (124° apart) and 1 C at 1.47 Å", "C4": "3 H at 1.09 Å and 1 O at 1.44 Å", "H1, H2, H3 and H4": "1 C at 1.09 Å", "O1": "2 C at 1.34 and 1.44 Å (116° apart)", "O2": "1 C at 1.22 Å"}, "lowest_mixture_of_other_formulas": [{"formula": "H2O", "space_group": "R-3", "share_of_atoms": 0.429, "formation_energy_eV_per_atom": -1.067, "structure_is_from": "the Materials Project"}, {"formula": "C", "share_of_atoms": 0.393}, {"formula": "CH4", "space_group": "I-43m", "share_of_atoms": 0.179, "formation_energy_eV_per_atom": -0.258, "structure_is_from": "the Materials Project"}], "energy_above_that_mixture_meV_per_atom": 392}, "measured": ["Measured at 293 K: a = 13.580 Å, b = 6.437 Å, c = 5.895 Å and β = 92.12° (Irngartinger and Strack, Acta Crystallographica C, 1994; COD 2010339). The relaxed volume is 6.6% smaller. In the measured cell, the relaxed fractional coordinates put every atom but H within 0.06 Å of its measured place, and every H within 0.29 Å. A measured place of H is often rough, above all where it was found with X-rays, which hardly see H and put it too near the atom that it is bonded to.", "Measured: volume 9.20 Å³/atom (293 K, diffraction)."], "structure": {"cell": {"a": 13.571, "b": 6.129, "c": 5.785, "beta": 92.11}, "sites": [["C", "4i", 0.05, 0, 0.2099], ["C", "4i", 0.0985, 0, 0.9697], ["C", "4i", 0.2044, 0, 0.9219], ["C", "4i", 0.3172, 0, 0.6235], ["C", "8j", 0.0239, 0.18, 0.8792], ["H", "4i", 0.0904, 0, 0.3759], ["H", "4i", 0.3127, 0, 0.4358], ["H", "8j", 0.0466, 0.3233, 0.7841], ["H", "8j", 0.1453, 0.3546, 0.3097], ["O", "4i", 0.2167, 0, 0.6932], ["O", "4i", 0.2724, 0, 0.0646]], "relaxed_in": "r²SCAN+rVV10", "before_relaxation": {"source": "a measured one from the Crystallography Open Database", "space_group": "C2/m", "cell": {"a": 13.58, "b": 6.437, "c": 5.895, "beta": 92.12}, "sites": [["C", "4i", 0.0509, 0, 0.203], ["C", "4i", 0.0982, 0, 0.9666], ["C", "4i", 0.2045, 0, 0.9193], ["C", "4i", 0.317, 0, 0.6228], ["C", "8j", 0.0231, 0.171, 0.8813], ["H", "4i", 0.084, 0, 0.348], ["H", "4i", 0.317, 0, 0.462], ["H", "8j", 0.042, 0.295, 0.798], ["H", "8j", 0.154, 0.38, 0.344], ["O", "4i", 0.2173, 0, 0.6956], ["O", "4i", 0.2714, 0, 0.0582]]}}, "notes_on_the_results": {"notes": ["DFT reaches this structure both by itself and after a learned potential has taken the relaxation's first steps. No distortion of lower symmetry was looked for, except any that an order of spins or orbitals brings, so the crystal may be unstable against one.", "Its volume ends 7% smaller than in the measured structure from which it began. The calculation leaves out thermal and zero-point expansion.", "The strongest bonds, judged by their lengths, form separate C₁₂H₁₂O₄ groups, and the shortest contact between those is H–H at 2.17 Å. Between atoms other than H it is C–O at 3.08 Å.", "No moments survive from a start with parallel spins.", "The band gap is indirect, from Γ to a point near k = (0, 0.37, 0.5). The least direct gap lies at a point near k = (0, 0.26, 0.04). Here k is in the reciprocal axes of the conventional cell."]}, "run_times": {"relaxation_and_ground_state": ["The learned potential PET-MAD, first guess at the structure, which DFT may not use (28 atoms): 21 s on 4 vCPUs (AMD EPYC).", "r²SCAN+rVV10 single point, 2 runs (28 atoms, spin-polarised): 6 s (36 k-points) and 6 s (48 k-points) on 16 vCPUs (AMD EPYC).", "r²SCAN+rVV10 relaxation, 4 runs (28 atoms): from 9 s (36 k-points, 5 steps) to 16 s (36 k-points, 15 steps) on 16 vCPUs (AMD EPYC), summing to 46 s.", "r²SCAN+rVV10 single point with band energies, 2 runs (28 atoms, 48 k-points): 7 s (bands at 94 k-points) and 7 s (bands at 39 k-points) on 16 vCPUs (AMD EPYC).", "Together these used 21 vCPU-minutes."]}}